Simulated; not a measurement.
{"formula": "Ca2Pt4ZnGa3", "space_group": "P-4m2", "property": "orbital make-up of the electronic states", "method": {"name": "r²SCAN, with Löwdin's projections of the states", "program": "our DFT code", "known_error": "In our tests on 61 crystals, our DFT code and VASP agreed within 0.05 eV on a centre and 1 point on a share nine times in ten, but another choice of orbitals often changes a share by 10 to 60% of itself, and typically moves a centre by 0.1 eV, or by 0.3 for an early metal's d and 0.7 for a metal's p."}, "notes": ["Our DFT code projects the states on free atoms' orbitals, made orthogonal by Löwdin's method, and our own script averages over energy, so counts and shares are approximate.", "A shell's centre is the mean energy of the middle 80% of its filled states, over all its element's atoms, and its marks are the means around their 10% and 90% points. Its count includes its share of the bonds, so a formally empty shell has one too.", "In our tests against measurement (in arXiv:1505.05245 and arXiv:2007.11150), r²SCAN put the d states of Zn and Cd 1.6 to 3.2 eV too high.", "Energies are from the Fermi level, and states are counted down to −12 eV, or −17 for Zn 3d, Ga 4s and Ga 4p. A shell may have gaps between its marks, so its centre is a mean and needn't be a level. Weight in a distant band can pull a mark far out, and the centre too.", "Densities of states are of both spins, and are converged to about 5%, except beside narrow peaks and in dips. Those at the Fermi level are averaged over about 0.1 eV, so beside a steep edge they take in its tail.", "The rest of the states lies in shells that aren't named, such as most elements' outer s, or in no orbital, as between the atoms. Most metals' empty p shells aren't projected on, so their neighbours' counts and shares take in part of that weight.", "The empty d shell of Ca is projected on for the shares, and not for the counts.", "The d shell of Ca is wide enough to take in part of the neighbours' states, so its weight at the Fermi level can be too high.", "These states are calculated without spin–orbit coupling, which would split Pt 5d."], "values": {"filled_shells": {"Pt 5d": {"electrons_per_atom": 9.1, "centre_eV": -3.63, "lower_mark_eV": -5.5, "upper_mark_eV": -2.2}, "Zn 3d": {"electrons_per_atom": 10.0, "centre_eV": -7.46, "lower_mark_eV": -7.6, "upper_mark_eV": -6.8}, "Ga 4s": {"electrons_per_atom": 1.4, "centre_eV": -6.88, "lower_mark_eV": -9.1, "upper_mark_eV": -1.5}, "Ga 4p": {"electrons_per_atom": 2.5, "centre_eV": -3.55, "lower_mark_eV": -6.5, "upper_mark_eV": -0.6}}, "states_at_the_fermi_level_per_eV_per_atom": 0.35, "mean_states_per_eV_per_atom_in_ranges_from_the_fermi_level": {"−1.5 to 0 eV": 0.3, "−0.3 to 0 eV": 0.34, "0 to 0.3 eV": 0.38, "0 to 1.5 eV": 0.44}, "shares_at_the_fermi_level_percent": {"Ga 4p": 36, "Pt 5d": 21, "Ca 3d": 18, "Ga 4s": 6, "the rest": 19}, "states_at_the_fermi_level_per_eV_per_atom_of_its_element": {"Ca 3d": 0.31, "Pt 5d": 0.18, "Zn 3d": 0.009, "Ga 4s": 0.071, "Ga 4p": 0.42}}, "structure": {"cell": {"a": 4.113, "c": 10.909}, "sites": [["Ca", "2g", 0, 0.5, 0.253], ["Pt", "1a", 0, 0, 0], ["Pt", "1b", 0.5, 0.5, 0], ["Pt", "2g", 0, 0.5, 0.6393], ["Zn", "1c", 0.5, 0.5, 0.5], ["Ga", "1d", 0, 0, 0.5], ["Ga", "2g", 0, 0.5, 0.8664]], "relaxed_in": "r²SCAN", "starting_structure": "a calculated one from the Alexandria database"}, "ground_state": {"method": "r²SCAN", "program": "our DFT code", "energy_above_hull_meV_per_atom": 0, "magnetic_order": "none"}, "notes_on_the_results": {"notes": ["Within 1.5 eV of the Fermi level the density of states, per eV and atom and averaged over about 0.1 eV, is highest (0.52) at +0.75 eV. Within 1.5 eV of the Fermi level it is lowest (0.25) at −1.35 eV."]}, "run_times": {"this_property": ["Our DFT code, r²SCAN single point with density of states, 2 runs (10 atoms, 324 k-points, 1,536-point k-mesh for the density of states): 22 to 55 s each on 16 vCPUs.", "Of these, the runs added for the analysis of the shells (methods run: r²SCAN) used 15 vCPU-minutes.", "Of these, the runs added for the analysis of the Fermi level (methods run: r²SCAN) used 5.9 vCPU-minutes.", "A calculation may also rest on runs that weren't added for it."]}}